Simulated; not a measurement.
{"formula": "Ba8La4Cu12O27", "space_group": "C2/m", "property": "band gap", "method": {"name": "HSE06, without phonons or spin–orbit coupling", "program": "dft", "known_error": "In our tests HSE06 left no gap in two magnets that are measured to have one of about 1 eV or more."}, "notes": ["The calculation keeps the crystal's symmetry, so it could miss a gap that needs orbitals or charges to order, or atoms to pair.", "The remaining notes are on the crystal's structure and ground state.", "Without a U, r²SCAN can turn an insulating oxide or halide with moments into a metal.", "r²SCAN can give a metal moments that are too large, or that the real one lacks, and can choose the wrong order."], "caution": "Some of these results are doubtful; see the notes after them.", "structure": {"cell": {"a": 15.55, "b": 7.878, "c": 12.434, "beta": 108.21}, "sites": [["Ba", "4i", 0.0804, 0, 0.3199], ["Ba", "4i", 0.1705, 0, 0.6797], ["Ba", "4i", 0.3241, 0, 0.3144], ["Ba", "4i", 0.4166, 0, 0.685], ["La", "2a", 0, 0, 0], ["La", "2b", 0, 0.5, 0], ["La", "4i", 0.2495, 0, 0.9984], ["Cu", "4f", 0.25, 0.25, 0.5], ["Cu", "4h", 0, 0.2372, 0.5], ["Cu", "8j", 0.0866, 0.2509, 0.8463], ["Cu", "8j", 0.1633, 0.2499, 0.1534], ["O", "2c", 0, 0, 0.5], ["O", "4i", 0.0906, 0, 0.8633], ["O", "4i", 0.1584, 0, 0.1331], ["O", "4i", 0.2506, 0, 0.5006], ["O", "4i", 0.3414, 0, 0.865], ["O", "4i", 0.4075, 0, 0.1312], ["O", "8j", 0.0335, 0.2498, 0.1338], ["O", "8j", 0.0377, 0.2689, 0.6506], ["O", "8j", 0.2108, 0.2495, 0.3434], ["O", "8j", 0.2166, 0.2499, 0.8662]], "relaxed_in": "r²SCAN", "starting_structure": "a guess, made by putting other elements into another crystal's structure, and relaxing or resizing it with learned potentials"}, "values": {"band_gap_eV": 0.0, "sizes_of_the_largest_moments_within_atomic_spheres_μB": {"Cu": 0.68}}, "ground_state": {"method": "r²SCAN", "program": "dft", "energy_above_hull_meV_per_atom": 5, "band_gap_eV": 0.0, "magnetic_order": "antiferromagnetic"}, "notes_on_the_results": {"notes": ["The bands touch, cross or nearly do, so any gap is under 0.05 eV.", "The band edges aren't followed once the gap has closed, so how far the bands overlap or have crossed is unknown.", "HSE06's run for the gap ends with other moments than the ground state's: the moment on one Cu goes from 0.10 to 0.50 μB."]}, "run_times": {"this_property": ["HSE06 single point with band energies, 2 runs (102 atoms, 4 k-points, bands at 3 k-points, spin-polarised): 6.1 to 7.1 min each on 32 vCPUs (Intel Xeon).", "PBEsol+U single point, 2 runs (102 atoms, 2 k-points, spin-polarised): 49 to 94 s each on 4 vCPUs (Intel Xeon).", "PBEsol+U search for the lowest filling of the orbitals (102 atoms, 2 k-points, spin-polarised, light settings): 26 min on 16 vCPUs (AMD EPYC).", "Together these used 14 vCPU-hours."]}}